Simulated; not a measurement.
{"film": "amorphous In–Al oxide (In:Al = 2:1)", "defect": "one added H", "series": "Added H atoms in amorphous In–Al oxide (In:Al = 2:1), from site to site", "method": "Plane-wave PAW DFT in our DFT code, at the one k-point (¼, ¼, ¼) and at the film's own fixed lattice. r²SCAN found the structures, with the middle of a smooth cutoff at 330 eV in the searches and then at 540 eV. HSE06, DD-PBE0 and HISS are single points at those structures, at 510 eV. DD-PBE0 has 1/ε∞ = 0.284 of exact exchange, by the film's calculated ε∞, and HISS is a double range-separated hybrid. An even number of electrons was relaxed without spin, and then tested for a lower magnetic state in r²SCAN, but in the hybrids only at saddles with a narrow gap. \"HSE06, relaxed\" is no single point, but has each structure converged again in HSE06. At each charge DFT relaxed starting structures about the site, and for a full shell that stayed there a learned potential proposed more. The lowest form at the site was taken, which needn't be the lowest in the cell. Where hops were searched, it then settled, step by step, into any lower minimum that it reaches with its electrons kept, either over less than 0.2 eV or, if that minimum is no hop away, by a way no higher than its lowest hop. Values are for the settled form unless they say otherwise. H was searched throughout one sphere, of radius 3.5 Å about an O, so its forms lie at different places. At +1 it's a hydroxyl. At −1 it was searched as H⁻ on metal, and separately as a hydroxyl beside two electrons that metals trap within 4.2 Å of the H, and a level takes the lower of those in each method unless it says otherwise. That second search mostly began by drawing two metals together as the O between them made way, or by making room for a lone pair on any Sn, Sb or Ge. It had no learned potential, hops or settling, so how fast its form arises is unknown, and charge 0 wasn't started from it. A hop moves an O or H by over 1.5 Å to another site, or changes what an H is bonded to. It keeps any trapped electrons at every minimum and saddle on its way, and in r²SCAN has a barrier back of at least 0.15 eV. Its barrier is r²SCAN's highest saddle over the start, with no zero-point energy or correction for images. Where it has several, those within 0.1 eV of that one were tested too, and some lower ones, as where its prefactor is large. Its rate adds the waiting time over any of them that lengthens the wait by a quarter or more in some method. An untested one may still be the slowest. A rate is along that one way, and counts no time in any minimum but the start. A hop's end may fall further. A single hop may be undone, so these aren't the activation energies of diffusion. Climbing-image nudged elastic bands (NEBs) ran towards the likeliest neighbouring minima. A saddle was sought at each hump, and any that converged was relaxed down both sides, until saddles, or NEBs with no hump, joined the two ends, or a few rounds had run. The lowest hops found are given, with each sort of end in turn. Rates are from harmonic transition-state theory with quantum modes and no thermal expansion, times Skodje and Truhlar's tunnelling factor for a parabolic barrier. A prefactor is one saddle's rate divided by exp(−barrier/kT), so it includes the zero-point energy, which the barrier leaves out. Every method's rate has r²SCAN's prefactor, in which any other mode within 15 cm⁻¹ of zero counts as 15. The modes are the whole cell's, at the lower cutoff. Structures and charges are r²SCAN's. A metal counts as bonded to O and to H within 2.65 and 2.45 Å for In and 2.35 and 2.2 Å for Al. A bond to O is broken or made if it passes that by 0.15 Å on both sides. Coordinates are in Å from the O, the vacant site, the H or the middle of two H.", "film's_making": "The film is modelled by 6 cubic and periodic cells of 150 atoms, with no surface and no hydrogen of their own. They're fully oxidised (In at +3, Al at +3), so no cation dopes them, and they have no carriers. A learned potential cooled each from a melt, at 30 K/ps from 1,900 to 700 K, at no pressure. Its cations began mixed at random, and cells so small can't show whether they would separate. r²SCAN relaxed the cells to zero pressure, though a cube keeps a shear stress, mostly of 1 to 2 GPa, and aged them: it put a vacancy (neutral, and +2) or a proton at each O, or a hydride beside each metal atom, relaxed, undid that and relaxed again, and kept forms that were over 0.04 eV lower with no O–O or metal–metal bond. A wider search can still find lower ones. A sputtered or ALD film isn't made so, and its structure may differ.", "known_errors": "A random sample of defects was repeated, across some tens of amorphous oxides of In or Sn with various other cations. At the same structures, 55 r²SCAN barriers differed in VASP by 0.04 eV (root mean square; 5% of their mean). Against the RPA at the same structures, 227 barriers differed by 14% of their mean in r²SCAN, 8% in HSE06, 7% in DD-PBE0 and 18% in HISS (root mean squares). On average r²SCAN's were 7% lower, and HISS's 7% higher. The following tests are of the same methods in amorphous In–Ga–Zn oxides, and not in this film. At 34 sites r²SCAN's search was repeated with twice the effort and another seed. Of their 50 lowest barriers, 37 stayed within 0.05 eV. The rest moved by a median of 24%, and three several-fold, mostly as the defect began in another form. At the full cutoff and with opposite finite differences, 12 hops' r²SCAN prefactors moved by 0.08 of a decade (root mean square; 20%), but the harmonic approximation itself wasn't tested. Converged again in cells eight times as large, in r²SCAN at the lower cutoff, 61 barriers moved by 0.10 eV (root mean square; 12% of their mean), and most where the defect rearranges the film widely. Nine more had saddles whose filled level lay over r²SCAN's conduction edge or within 0.3 eV of it, and at least four of those ionised. Even with their electrons kept at the defect, the nine fell by 25% on average (17% in HSE06 at those structures), and two by over 75%. ", "lab_check": "Nothing that this method gives for defects in this film has been checked against measurements. Against six measured amorphous oxides with Sn or Mg, HSE06's gaps were on average 31% too narrow, and HISS's and DD-PBE0's 12 and 15% off (root mean squares). What follows is of the same method in oxides of In, Ga and Zn alone. We found no measurement of single hops in a film, or of H⁻'s, so only H⁺'s long-range diffusion was tested. For H⁺ in crystalline In₂O₃, HSE06's diffusivity at 450 °C was 6 times the measured one, within our bar of 30 times, but its activation energy was 44% (0.21 eV) too high, which misses our bar of 25%. In amorphous InGaZnO₄, HSE06's diffusivity (a geometric mean of eight cells) was off from four measured ones by a factor of 12 (from the logarithms' root mean square), within the bar of 30, being about 12 times too low at 100 °C and 19 times too high at 400. Its activation energy was 54% (0.44 eV) over the slope through those four, which misses the bar of 25%, and the other methods' were 46 to 68% over. The search was widened after the first comparison, in which HSE06 had a factor of 14 and 61%. The four are from one study, by way of a later paper's figure, of films rich in H whose ratio we took to be 1:1:1, and don't lie on one line: deuterium's slope up to 200 °C is 0.89 eV, and H's from 300 °C is 1.29. In crystalline ZnO, where we set no bar as measured slopes disagree, HSE06's diffusivity at 300 °C was about 85 times two measured ones, which traps may lower. Models of films' anneals and transistors' drift that were built on like calculations have missed their tests against measurements.", "cell": {"atoms": "In40 Al20 O90", "side_Å": 12.34, "film's_density_g/cm³": 5.73}, "site": "cell 6, site 69, an O that was chosen at random, apart from its cell's others", "charges": [{"charge": "+1", "start": {"hydrogen_is": "a hydroxyl", "hydrogen": [{"nearest_O_Å": 1.006, "next_O_Å": 1.57, "between_those_O_Å": 2.53, "nearest_O's_metals": "In at 2.17 Å (5 O), In at 2.18 Å (6 O), In at 2.41 Å (6 O)", "Bader_charge_e": 0.62}]}, "search": "15 relaxations at neighbouring places, 33 NEBs and 39 saddles", "hops": [{"hop": "the proton moves to another O", "saddles_on_the_way": 3, "H_moves_Å": [4.16], "film's_change": {"furthest_move": "In by 1.08 Å", "move_over_0.5_Å": "2 In and 2 O", "bonds_broken": "5 In–O", "bonds_made": "1 In–O and 1 Al–O"}, "saddle": {"its_unstable_mode_moves_most": "H", "hydrogen": [{"nearest_O_Å": 0.982, "next_O_Å": 1.92, "between_those_O_Å": 2.69, "nearest_O's_metals": "Al at 1.82 Å (5 O), Al at 1.83 Å (4 O)", "Bader_charge_e": 0.62}], "atoms_within_3.5_Å_of_the_moving_H_xyz": "H 0.00 0.00 0.00; O 0.97 -0.16 -0.05; O -1.08 1.57 -0.25; Al 1.47 0.47 -1.70; Al 1.60 -0.21 1.65; O -1.95 -0.99 0.89; O 0.06 0.56 2.34; Al -0.57 1.96 1.36; O 0.09 0.02 -2.71; In -2.68 0.21 -0.59; O 1.19 2.25 -1.87; O 1.53 -2.25 -1.72; In -0.91 2.03 -2.35; O 0.82 3.00 1.12; O 1.28 -1.79 2.47; O -2.23 -1.64 -1.97; In -0.33 -2.28 -2.56; In -1.67 -2.96 0.67; In 2.06 -2.79 0.34", "imaginary_wavenumber_cm⁻¹": 131}, "end": {"hydrogen_is": "a hydroxyl", "hydrogen": [{"nearest_O_Å": 1.011, "next_O_Å": 1.58, "between_those_O_Å": 2.54, "nearest_O's_metals": "Al at 1.82 Å (4 O), Al at 1.82 Å (5 O)", "Bader_charge_e": 0.62}]}, "end_over_the_start_eV": {"r²SCAN": 0.58, "HSE06": 0.54, "DD-PBE0": 0.55, "HISS": 0.57, "HSE06, relaxed": 0.51}, "barrier_eV": {"r²SCAN": 0.79, "HSE06": 0.78, "DD-PBE0": 0.79, "HISS": 0.84, "HSE06, relaxed": 0.77}, "barrier's_range_across_methods": {"eV": 0.07, "percent_of_their_mean": 9}, "repeats": [{"method": "Exact exchange with RPA correlation in our DFT code, on r²SCAN's orbitals, with a screening cutoff of 200 eV and at the same k-point and structures. The program warns of so coarse a mesh, but in one InGaZnO₄ cell a 2×2×2 one moved a level and two barriers by under 0.01 eV (about 1% of a barrier).", "barrier_eV": 0.76}], "zero-point_change_eV": -0.01, "other_saddles_that_slow_it": [{"over_r²SCAN's_highest_eV": {"r²SCAN": -0.02, "HSE06": 0.0, "DD-PBE0": 0.01, "HISS": 0.04}, "imaginary_wavenumber_cm⁻¹": 45, "zero-point_change_eV": -0.02, "prefactor_THz": {"100 °C": 8.3, "250 °C": 7.8, "400 °C": 7.5}}], "rates": {"100 °C": {"prefactor_THz": 8.5, "log10_of_the_rate_per_second": {"r²SCAN": 2.0, "HSE06": 2.1, "DD-PBE0": 1.9, "HISS": 1.0, "HSE06, relaxed": 2.3}, "range_in_decades": 1.3, "H's_rate_over_D's": 1.0}, "250 °C": {"prefactor_THz": 9.2, "log10_of_the_rate_per_second": {"r²SCAN": 5.1, "HSE06": 5.1, "DD-PBE0": 4.9, "HISS": 4.3, "HSE06, relaxed": 5.2}, "range_in_decades": 0.9, "H's_rate_over_D's": 1.0}, "400 °C": {"prefactor_THz": 9.8, "log10_of_the_rate_per_second": {"r²SCAN": 6.8, "HSE06": 6.8, "DD-PBE0": 6.7, "HISS": 6.2, "HSE06, relaxed": 6.9}, "range_in_decades": 0.7, "H's_rate_over_D's": 1.0}}, "notes": ["Its rates, and H's over D's (in r²SCAN), count the other saddle given too, while the barrier and the prefactor beside them are those of r²SCAN's highest alone. A height over it is from single points at both saddles, as the search left them, with spin tested only at a narrow gap. Relaxed HSE06 takes HSE06's."]}, {"hop": "the proton moves to another O", "saddles_on_the_way": 2, "at_the_highest": "H turns on its O", "H_moves_Å": [3.63], "film's_change": {"furthest_move": "O by 0.42 Å"}, "saddle": {"its_unstable_mode_moves_most": "H", "hydrogen": [{"nearest_O_Å": 0.972, "next_O_Å": 1.82, "between_those_O_Å": 2.57, "nearest_O's_metals": "In at 2.04 Å (5 O), In at 2.12 Å (6 O), In at 2.57 Å (6 O)", "Bader_charge_e": 0.59}], "atoms_within_3.5_Å_of_the_moving_H_xyz": "H 0.00 0.00 0.00; O 0.28 0.54 -0.76; O -0.45 0.45 1.70; O -0.67 -2.01 0.56; In -2.11 -0.45 0.58; In 2.11 -0.23 -1.24; In -0.57 2.34 0.87; In 0.48 -1.34 2.16; In -0.81 1.00 -2.52; O -2.34 -0.56 -1.58; O -2.52 1.62 0.40; O 2.41 -1.64 1.54; O -0.61 3.05 -1.14; O 1.66 -2.19 -1.86; O 2.41 2.07 -1.32", "imaginary_wavenumber_cm⁻¹": 549}, "end": {"hydrogen_is": "a hydroxyl", "hydrogen": [{"nearest_O_Å": 0.995, "next_O_Å": 1.73, "between_those_O_Å": 2.63, "nearest_O's_metals": "In at 2.07 Å (5 O), In at 2.16 Å (6 O)", "Bader_charge_e": 0.6}]}, "end_over_the_start_eV": {"r²SCAN": 0.8, "HSE06": 0.72, "DD-PBE0": 0.71, "HISS": 0.68, "HSE06, relaxed": 0.71}, "barrier_eV": {"r²SCAN": 1.23, "HSE06": 1.14, "DD-PBE0": 1.12, "HISS": 1.09, "HSE06, relaxed": 1.13}, "barrier's_range_across_methods": {"eV": 0.13, "percent_of_their_mean": 12}, "zero-point_change_eV": 0.01, "rates": {"100 °C": {"prefactor_THz": 8.7, "log10_of_the_rate_per_second": {"r²SCAN": -3.6, "HSE06": -2.4, "DD-PBE0": -2.2, "HISS": -1.8, "HSE06, relaxed": -2.3}, "range_in_decades": 1.8, "H's_rate_over_D's": 1.4}, "250 °C": {"prefactor_THz": 9.9, "log10_of_the_rate_per_second": {"r²SCAN": 1.2, "HSE06": 2.0, "DD-PBE0": 2.2, "HISS": 2.5, "HSE06, relaxed": 2.2}, "range_in_decades": 1.3, "H's_rate_over_D's": 1.3}, "400 °C": {"prefactor_THz": 11.0, "log10_of_the_rate_per_second": {"r²SCAN": 3.9, "HSE06": 4.5, "DD-PBE0": 4.6, "HISS": 4.9, "HSE06, relaxed": 4.6}, "range_in_decades": 1.0, "H's_rate_over_D's": 1.3}}}, {"hop": "the proton moves to another O", "saddles_on_the_way": 2, "H_moves_Å": [2.36], "film's_change": {"furthest_move": "In by 1.06 Å", "move_over_0.5_Å": "2 In and 1 O", "bonds_broken": "5 In–O", "bonds_made": "1 In–O and 1 Al–O"}, "saddle": {"its_unstable_mode_moves_most": "H", "hydrogen": [{"nearest_O_Å": 1.22, "next_O_Å": 1.24, "between_those_O_Å": 2.43, "nearest_O's_metals": "Al at 1.78 Å (4 O), In at 2.17 Å (5 O), In at 2.47 Å (7 O)", "Bader_charge_e": 0.61}], "atoms_within_3.5_Å_of_the_moving_H_xyz": "H 0.00 0.00 0.00; O 0.57 0.17 1.07; O -0.82 0.07 -0.92; In -1.89 0.42 1.14; In 0.72 0.45 -2.32; Al 1.63 -0.94 1.97; O -2.05 -1.70 0.74; O 2.02 -0.99 -1.63; In 0.78 2.27 1.57; O 1.59 -2.32 0.90; O 2.28 1.98 -0.02; In -2.10 -1.64 -1.48; O -1.38 2.46 1.23; In 3.17 0.11 -0.29; O -0.38 -2.98 -1.28; O 0.24 2.47 -2.14; O -0.98 0.44 3.15; In -0.30 -3.23 0.92", "imaginary_wavenumber_cm⁻¹": 996}, "end": {"hydrogen_is": "a hydroxyl", "hydrogen": [{"nearest_O_Å": 0.998, "next_O_Å": 1.71, "between_those_O_Å": 2.63, "nearest_O's_metals": "In at 2.13 Å (5 O), In at 2.20 Å (6 O), In at 2.51 Å (7 O)", "Bader_charge_e": 0.61}]}, "end_over_the_start_eV": {"r²SCAN": 1.12, "HSE06": 1.04, "DD-PBE0": 1.04, "HISS": 1.04, "HSE06, relaxed": 1.0}, "barrier_eV": {"r²SCAN": 1.29, "HSE06": 1.27, "DD-PBE0": 1.29, "HISS": 1.35, "HSE06, relaxed": 1.23}, "barrier's_range_across_methods": {"eV": 0.11, "percent_of_their_mean": 9}, "zero-point_change_eV": -0.11, "rates": {"100 °C": {"prefactor_THz": 700.0, "log10_of_the_rate_per_second": {"r²SCAN": -2.5, "HSE06": -2.3, "DD-PBE0": -2.6, "HISS": -3.4, "HSE06, relaxed": -1.8}, "range_in_decades": 1.5, "H's_rate_over_D's": 3.3}, "250 °C": {"prefactor_THz": 260.0, "log10_of_the_rate_per_second": {"r²SCAN": 2.0, "HSE06": 2.2, "DD-PBE0": 2.0, "HISS": 1.4, "HSE06, relaxed": 2.5}, "range_in_decades": 1.1, "H's_rate_over_D's": 2.4}, "400 °C": {"prefactor_THz": 150.0, "log10_of_the_rate_per_second": {"r²SCAN": 4.6, "HSE06": 4.7, "DD-PBE0": 4.5, "HISS": 4.1, "HSE06, relaxed": 4.9}, "range_in_decades": 0.8, "H's_rate_over_D's": 2.1}}}, {"hop": "the proton moves to another O", "saddles_on_the_way": 2, "H_moves_Å": [2.99], "film's_change": {"furthest_move": "In by 1.01 Å", "move_over_0.5_Å": "2 In and 2 O", "bonds_broken": "4 In–O", "bonds_made": "1 In–O"}, "saddle": {"its_unstable_mode_moves_most": "H", "hydrogen": [{"nearest_O_Å": 1.213, "next_O_Å": 1.29, "between_those_O_Å": 2.33, "nearest_O's_metals": "Al at 1.81 Å (4 O), In at 2.29 Å (5 O), In at 2.31 Å (7 O)", "Bader_charge_e": 0.58}], "atoms_within_3.5_Å_of_the_moving_H_xyz": "H 0.00 0.00 0.00; O -0.27 1.07 0.50; O 0.52 -1.12 0.39; Al 0.78 0.16 1.67; O 0.98 0.05 -2.09; In -1.31 -2.25 0.34; In 2.22 1.14 -0.81; O 2.39 0.79 1.27; In -2.57 1.31 0.45; O -1.37 -1.96 -1.88; O -2.17 1.24 -1.75; O -2.96 -0.77 0.09; In -0.34 1.49 -2.74; O 1.29 3.00 -0.59; O 0.59 -0.48 3.25; O -1.81 1.39 2.55; In 0.60 -1.89 -2.80; In -0.16 3.31 0.99", "imaginary_wavenumber_cm⁻¹": 1318}, "end": {"hydrogen_is": "a hydroxyl", "hydrogen": [{"nearest_O_Å": 1.017, "next_O_Å": 1.55, "between_those_O_Å": 2.55, "nearest_O's_metals": "Al at 1.85 Å (4 O), In at 2.19 Å (6 O), In at 2.43 Å (6 O)", "Bader_charge_e": 0.62}]}, "end_over_the_start_eV": {"r²SCAN": 0.26, "HSE06": 0.32, "DD-PBE0": 0.34, "HISS": 0.37, "HSE06, relaxed": 0.31}, "barrier_eV": {"r²SCAN": 1.47, "HSE06": 1.56, "DD-PBE0": 1.59, "HISS": 1.69, "HSE06, relaxed": 1.56}, "barrier's_range_across_methods": {"eV": 0.22, "percent_of_their_mean": 14}, "zero-point_change_eV": -0.14, "rates": {"100 °C": {"prefactor_THz": 2500.0, "log10_of_the_rate_per_second": {"r²SCAN": -4.4, "HSE06": -5.6, "DD-PBE0": -6.1, "HISS": -7.4, "HSE06, relaxed": -5.7}, "range_in_decades": 3.0, "H's_rate_over_D's": 6.8}, "250 °C": {"prefactor_THz": 430.0, "log10_of_the_rate_per_second": {"r²SCAN": 0.5, "HSE06": -0.4, "DD-PBE0": -0.7, "HISS": -1.6, "HSE06, relaxed": -0.4}, "range_in_decades": 2.1, "H's_rate_over_D's": 3.1}, "400 °C": {"prefactor_THz": 210.0, "log10_of_the_rate_per_second": {"r²SCAN": 3.3, "HSE06": 2.7, "DD-PBE0": 2.4, "HISS": 1.7, "HSE06, relaxed": 2.6}, "range_in_decades": 1.7, "H's_rate_over_D's": 2.3}}}]}, {"charge": "−1", "start": {"hydrogen_is": "H on metal", "hydrogen": [{"nearest_O_Å": 2.372, "its_metals": "In at 1.80 Å (4 O), In at 2.02 Å (5 O)", "Bader_charge_e": -0.42}]}, "search": "22 relaxations at neighbouring places, 15 NEBs and 17 saddles", "ionising": "It can give electrons to the conduction band, as it becomes a hydroxyl. In r²SCAN the lowest such way found has its top 0.77 eV over the start. That is only an upper bound, and has no rate, since the band lies well over its true edge at this k-point.", "hops": [{"hop": "H moves among the metals", "saddles_on_the_way": 1, "H_moves_Å": [1.53], "film's_change": {"furthest_move": "O by 1.48 Å", "move_over_0.5_Å": "1 O", "bonds_broken": "2 In–O", "bonds_made": "3 In–O"}, "saddle": {"its_unstable_mode_moves_most": "O", "hydrogen": [{"nearest_O_Å": 2.334, "its_metals": "In at 1.73 Å (3 O), In at 2.44 Å (6 O)", "Bader_charge_e": -0.35}], "moving_O's_metals": "In at 2.07 Å (6 O), In at 2.14 Å (6 O)", "atoms_within_3.5_Å_of_the_moving_O_xyz": "O 0.00 0.00 0.00; In 0.72 1.02 -1.65; In -0.84 -0.10 1.96; O -1.35 0.42 -2.17; H 2.48 -0.42 -0.74; O -0.95 -2.14 1.23; In -1.91 1.86 -0.19; In 1.81 -1.97 -0.36; In -0.88 -1.61 -2.02; O -1.16 2.16 1.81; O -0.37 2.86 -1.13; O -2.93 0.22 1.13; O 1.13 -0.80 -2.98; O 0.81 0.14 3.21; O 0.49 -3.08 -1.55", "imaginary_wavenumber_cm⁻¹": 144}, "end": {"hydrogen_is": "H on metal", "hydrogen": [{"nearest_O_Å": 2.631, "its_metals": "In at 1.74 Å (3 O), In at 2.25 Å (6 O)", "Bader_charge_e": -0.38}]}, "end_over_the_start_eV": {"r²SCAN": 0.16, "HSE06": 0.12, "DD-PBE0": 0.1, "HISS": 0.03, "HSE06, relaxed": 0.12}, "barrier_eV": {"r²SCAN": 0.5, "HSE06": 0.56, "DD-PBE0": 0.56, "HISS": 0.59, "HSE06, relaxed": 0.56}, "barrier's_range_across_methods": {"eV": 0.1, "percent_of_their_mean": 17}, "repeats": [{"method": "Exact exchange with RPA correlation in our DFT code, on r²SCAN's orbitals, with a screening cutoff of 200 eV and at the same k-point and structures. The program warns of so coarse a mesh, but in one InGaZnO₄ cell a 2×2×2 one moved a level and two barriers by under 0.01 eV (about 1% of a barrier).", "barrier_eV": 0.53}], "zero-point_change_eV": -0.04, "rates": {"100 °C": {"prefactor_THz": 46.0, "log10_of_the_rate_per_second": {"r²SCAN": 7.0, "HSE06": 6.2, "DD-PBE0": 6.1, "HISS": 5.6, "HSE06, relaxed": 6.1}, "range_in_decades": 1.3, "H's_rate_over_D's": 1.1}, "250 °C": {"prefactor_THz": 41.0, "log10_of_the_rate_per_second": {"r²SCAN": 8.8, "HSE06": 8.3, "DD-PBE0": 8.2, "HISS": 7.9, "HSE06, relaxed": 8.2}, "range_in_decades": 0.9, "H's_rate_over_D's": 1.0}, "400 °C": {"prefactor_THz": 39.0, "log10_of_the_rate_per_second": {"r²SCAN": 9.9, "HSE06": 9.4, "DD-PBE0": 9.4, "HISS": 9.1, "HSE06, relaxed": 9.4}, "range_in_decades": 0.7, "H's_rate_over_D's": 1.0}}}, {"hop": "from H on metal to a hydroxyl", "saddles_on_the_way": 2, "H_moves_Å": [2.83], "film's_change": {"furthest_move": "O by 1.07 Å", "move_over_0.5_Å": "1 O and 1 In", "bonds_broken": "1 In–O", "bonds_made": "1 In–O"}, "saddle": {"its_unstable_mode_moves_most": "H", "hydrogen": [{"nearest_O_Å": 1.588, "its_metals": "In at 1.80 Å (3 O), In at 2.34 Å (6 O)", "Bader_charge_e": -0.09}], "atoms_within_3.5_Å_of_the_moving_H_xyz": "H 0.00 0.00 0.00; O -0.67 1.36 0.48; In 0.36 -1.73 -0.32; In -0.90 1.43 -1.61; O 0.38 -2.11 1.84; O 1.79 1.57 1.54; O -2.24 -1.37 1.15; In -2.20 0.66 1.76; O -0.40 -0.47 -2.89; Al 0.98 2.79 0.43; O 0.72 2.71 -1.30; In 1.18 0.02 2.99; O 3.02 0.67 -0.92; O -0.98 -2.85 -1.57; O -0.81 0.51 3.33; In -2.38 -1.43 -2.07; Al 3.25 0.92 0.77; O 2.13 -2.66 -0.80", "imaginary_wavenumber_cm⁻¹": 456}, "end": {"hydrogen_is": "a hydroxyl", "hydrogen": [{"nearest_O_Å": 0.97, "next_O_Å": 2.62, "between_those_O_Å": 2.89, "nearest_O's_metals": "In at 2.14 Å (6 O), In at 2.21 Å (7 O)", "Bader_charge_e": 0.5}], "trapped_electrons": {"of_the_highest_filled_level": "In with 3 O has 28% (and gains 0.85 e)"}}, "end_over_the_start_eV": {"r²SCAN": -0.5, "HSE06": -0.52, "DD-PBE0": -0.46, "HISS": -0.26, "HSE06, relaxed": -0.52}, "barrier_eV": {"r²SCAN": 0.72, "HSE06": 0.76, "DD-PBE0": 0.81, "HISS": 0.95, "HSE06, relaxed": 0.75}, "barrier's_range_across_methods": {"eV": 0.23, "percent_of_their_mean": 29}, "zero-point_change_eV": -0.09, "other_saddles_that_slow_it": [{"over_r²SCAN's_highest_eV": {"r²SCAN": -0.09, "HSE06": -0.14, "DD-PBE0": -0.17, "HISS": -0.28}, "imaginary_wavenumber_cm⁻¹": 96, "zero-point_change_eV": -0.04, "prefactor_THz": {"100 °C": 15.0, "250 °C": 12.0, "400 °C": 12.0}}], "rates": {"100 °C": {"prefactor_THz": 59.0, "log10_of_the_rate_per_second": {"r²SCAN": 4.0, "HSE06": 3.5, "DD-PBE0": 2.9, "HISS": 0.9, "HSE06, relaxed": 3.6}, "range_in_decades": 3.1, "H's_rate_over_D's": 1.7}, "250 °C": {"prefactor_THz": 31.0, "log10_of_the_rate_per_second": {"r²SCAN": 6.5, "HSE06": 6.1, "DD-PBE0": 5.7, "HISS": 4.3, "HSE06, relaxed": 6.2}, "range_in_decades": 2.1, "H's_rate_over_D's": 1.4}, "400 °C": {"prefactor_THz": 23.0, "log10_of_the_rate_per_second": {"r²SCAN": 7.9, "HSE06": 7.6, "DD-PBE0": 7.3, "HISS": 6.2, "HSE06, relaxed": 7.7}, "range_in_decades": 1.6, "H's_rate_over_D's": 1.3}}, "notes": ["At the end, in r²SCAN, the highest filled level lies over the conduction edge or within 0.3 eV of it, so in a larger cell the band may take its electrons.", "Its rates, and H's over D's (in r²SCAN), count the other saddle given too, while the barrier and the prefactor beside them are those of r²SCAN's highest alone. A height over it is from single points at both saddles, as the search left them, with spin tested only at a narrow gap. Relaxed HSE06 takes HSE06's."]}]}], "note_on_the_runs": "A run of rough relaxations has up to four, with the time of all and the steps of the longest.", "run_times": ["rough r²SCAN relaxations of a search, in our DFT code, 10 runs (151 atoms): 282 to 900 s each on 4 vCPUs (AMD EPYC, AMD EPYC 9755, Intel Xeon).", "rough r²SCAN bands, with their saddles and descents, in our DFT code, 48 runs (151 atoms): 308 to 8,503 s each on 4 vCPUs (AMD EPYC, AMD EPYC 9755, Intel Xeon).", "r²SCAN saddle search and single point, in our DFT code, 8 runs (151 atoms): 188 to 515 s each on 8 vCPUs (AMD EPYC, Intel Xeon).", "single points in HSE06, DD-PBE0, HISS, with the search for lower states, in our DFT code, 12 runs (151 atoms): 34 to 61 s each on one H100.", "HSE06 saddle search and single point, in our DFT code, 6 runs (151 atoms): 26 to 46 s each on one H100.", "r²SCAN relaxation and single point, in our DFT code, 6 runs (151 atoms): 150 to 413 s each on 8 vCPUs (AMD EPYC, Intel Xeon).", "HSE06 relaxation and single point, in our DFT code, 6 runs (151 atoms): 19 to 23 s each on one H100.", "the whole cell's rough r²SCAN force constants, by finite differences, in our DFT code, 10 runs (151 atoms): 123 to 155 s each on one H100.", "single point with r²SCAN, then the RPA, in our DFT code, 4 runs (151 atoms): 66 to 81 s each on one H100.", "single points in r²SCAN, HSE06, DD-PBE0, HISS, with the search for lower states, in our DFT code, 4 runs (151 atoms): 37 to 59 s each on one H100."]}